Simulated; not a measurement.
{"formula": "Ba2Sr3CaTe6", "space_group": "C2/m", "property": "orbital make-up of the electronic states", "method": {"name": "r²SCAN+rVV10, with Löwdin's projections of the states", "program": "our DFT code", "known_error": "In our tests on 61 crystals, our DFT code and VASP agreed within 0.05 eV on a centre and 1 point on a share nine times in ten, but another choice of orbitals often changes a share by 10 to 60% of itself, and typically moves a centre by 0.1 eV, or by 0.3 for an early metal's d and 0.7 for a metal's p."}, "notes": ["Our DFT code projects the states on free atoms' orbitals, made orthogonal by Löwdin's method, and our own script averages over energy, so counts and shares are approximate.", "A shell's centre is the mean energy of the middle 80% of its filled states, over all its element's atoms, and its marks are the means around their 10% and 90% points. Its count includes its share of the bonds, so a formally empty shell has one too.", "Energies are from the valence-band top, and states are counted down to −17 eV. A shell may have gaps between its marks, so its centre is a mean and needn't be a level. Weight in a distant band can pull a mark far out, and the centre too.", "The shares of the highest filled and the lowest empty state are means over any states that are degenerate with them. Those within 0.3 eV can differ, since a flatter band nearby can outweigh that state.", "The rest of the states lies in shells that aren't named, such as most elements' outer s, or in no orbital, as between the atoms. Most metals' empty p shells aren't projected on, so their neighbours' counts and shares take in part of that weight.", "The empty d shells of Ba, Sr and Ca are projected on for the shares, and not for the counts.", "The d shells of Ba, Sr and Ca are wide enough to take in part of the neighbours' states, so their weight in the filled states can be too high.", "These states are calculated without spin–orbit coupling, which would split Ba 5p and Te 5p.", "The remaining notes are on the crystal's structure and ground state.", "The gap in r²SCAN+rVV10 is typically 20 to 30% too narrow, by our tests.", "With spin–orbit coupling a gap in r²SCAN+rVV10 is usually too narrow, so it needn't be nearer the real one than the gap without."], "values": {"filled_shells": {"Ba 5p": {"electrons_per_atom": 6.0, "centre_eV": -12.59, "lower_mark_eV": -12.7, "upper_mark_eV": -11.9}, "Te 5s": {"electrons_per_atom": 1.8, "centre_eV": -9.61, "lower_mark_eV": -10.0, "upper_mark_eV": -9.4}, "Te 5p": {"electrons_per_atom": 5.4, "centre_eV": -1.23, "lower_mark_eV": -2.2, "upper_mark_eV": -0.6}}, "shares_within_0.3_eV_of_the_valence_band_top_percent": {"Te 5p": 92, "Sr 4d": 3, "Ba 5d": 2, "Ca 3d": 1, "the rest": 2}, "shares_within_0.3_eV_of_the_conduction_band_bottom_percent": {"Ba 5d": 43, "Sr 4d": 41, "Ca 3d": 9, "Te 5p": 3, "the rest": 4}, "shares_of_the_highest_filled_state_percent": {"Te 5p": 98, "the rest": 2}, "shares_of_the_lowest_empty_state_percent": {"Ba 5d": 46, "Sr 4d": 43, "Ca 3d": 8, "the rest": 3}}, "structure": {"cell": {"a": 20.764, "b": 4.764, "c": 9.545, "beta": 103.29}, "sites": [["Ba", "4i", 0.3351, 0, 0.1694], ["Sr", "2a", 0, 0, 0], ["Sr", "4i", 0.3324, 0, 0.6644], ["Ca", "2c", 0, 0, 0.5], ["Te", "4i", 0.163, 0, 0.5723], ["Te", "4i", 0.1637, 0, 0.0914], ["Te", "4i", 0.4962, 0, 0.7387]], "relaxed_in": "r²SCAN+rVV10", "starting_structure": "a calculated one from the Alexandria database"}, "ground_state": {"method": "r²SCAN+rVV10", "program": "our DFT code", "energy_above_hull_meV_per_atom": 24, "magnetic_order": "none"}, "notes_on_the_results": {"notes": ["The highest energy at which Ba 5p holds most of the states is −12.40 eV, and the next band begins 2.25 eV above that."]}, "run_times": {"this_property": ["Our DFT code, r²SCAN+rVV10 single point with density of states, 2 runs (12 atoms, 108 k-points, 864-point k-mesh for the density of states): 78 to 82 s each on 16 vCPUs (AMD EPYC).", "Of these, the runs added for the analysis of the shells (methods run: r²SCAN+rVV10) used 21 vCPU-minutes.", "Of these, the runs added for the analysis of the band edges (methods run: r²SCAN+rVV10) used 22 vCPU-minutes.", "A calculation may also rest on runs that weren't added for it."]}}